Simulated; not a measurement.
{"formula": "C15H11ClN2O3", "space_group": "P-1", "property": "spin–orbit splittings at the band edges", "method": {"name": "r²SCAN with spin–orbit coupling", "program": "dft", "known_error": "In our tests on 11 semiconductors with no atom heavier than tellurium, r²SCAN's split-off energies were typically 5% under the measured ones (in Carrier and Wei, arXiv:cond-mat/0403409), while its gaps are usually too narrow, and its spin splittings have had only one test against measurement (Sakano et al., arXiv:1205.3005)."}, "notes": ["The bands, and so the gap, were made self-consistent with spin–orbit coupling, with no atom moved.", "The crystal has an inversion, which with time reversal keeps every level twofold, so no band's spins are split.", "Coordinates of k are in the reciprocal axes of the conventional cell.", "The remaining notes are on the crystal's structure and ground state.", "In a crystal of molecules, the gap in r²SCAN+rVV10 was typically 35 to 45% narrower than by G₀W₀ in our tests."], "values": {"r²SCAN_gap_without_the_coupling_eV": 3.45, "r²SCAN_gap_with_the_coupling_eV": 3.45, "valence_top_at": "near k = (0.42, −0.08, 0.04)", "conduction_bottom_at": "near k = (−0.5, 0.12, 0.4)", "valence_spin_splitting_meV": 0, "valence_spin_splitting_coefficient_α_eV_Å": 0, "conduction_spin_splitting_meV": 0, "conduction_spin_splitting_coefficient_α_eV_Å": 0}, "structure": {"cell": {"a": 6.479, "b": 9.936, "c": 11.227, "alpha": 108.34, "beta": 100.65, "gamma": 93.14}, "sites": [["C", "2i", -0.0062, 0.0251, 0.2565], ["C", "2i", 0.0375, 0.1049, 0.1805], ["C", "2i", 0.0556, 0.692, 0.3017], ["C", "2i", 0.0798, 0.8499, 0.3705], ["C", "2i", 0.1221, 0.3747, 0.8089], ["C", "2i", 0.1365, 0.9376, 0.2912], ["C", "2i", 0.196, 0.6267, 0.3595], ["C", "2i", 0.2283, 0.0973, 0.1411], ["C", "2i", 0.2401, 0.4771, 0.3311], ["C", "2i", 0.2635, 0.5802, 0.986], ["C", "2i", 0.2836, 0.7026, 0.5948], ["C", "2i", 0.3273, 0.9308, 0.25], ["C", "2i", 0.3209, 0.741, 0.4822], ["C", "2i", 0.3747, 1.0113, 0.1753], ["C", "2i", 0.4497, 0.2549, 0.5147], ["H", "2i", 0.0747, 0.8277, 0.847], ["H", "2i", 0.0628, 0.1178, 0.595], ["H", "2i", 0.1533, 0.9693, 0.7103], ["H", "2i", 0.1289, 0.4071, 0.2472], ["H", "2i", 0.2101, 0.6818, 0.032], ["H", "2i", 0.2305, 0.4413, 0.4127], ["H", "2i", 0.3012, 0.5228, 0.0538], ["H", "2i", 0.4003, 0.5966, 0.9468], ["H", "2i", 0.4005, 0.4677, 0.3138], ["H", "2i", 0.4409, 0.8626, 0.2754], ["H", "2i", 0.5213, 1.0057, 0.1418], ["O", "2i", 0.0884, 0.5017, 0.8834], ["O", "2i", 0.2503, 0.8721, 0.4823], ["O", "2i", 0.2817, 0.3187, 0.8268], ["N", "2i", 0.2545, 0.6639, 0.6776], ["N", "2i", 0.2734, 0.2605, 0.5175], ["Cl", "2i", 0.284, 0.1959, 0.0454]], "relaxed_in": "r²SCAN+rVV10", "starting_structure": "a measured one from the Crystallography Open Database"}, "ground_state": {"method": "r²SCAN+rVV10", "program": "dft", "energy_above_hull_meV_per_atom": 369, "magnetic_order": "none"}, "notes_on_the_results": {"notes": ["Without the coupling, neither edge is a threefold level that lies clear of the other bands, so no split-off energy is given.", "The remaining notes are on the crystal's structure and ground state.", "Its volume ends 6% smaller than in the measured structure from which it began. The calculation leaves out thermal and zero-point expansion."]}, "run_times": {"this_property": ["r²SCAN single point, 2 runs (64 atoms): 8 s (16 k-points) and 22 s (60 k-points) on 16 vCPUs (AMD EPYC).", "r²SCAN single point with band energies, 2 runs (64 atoms, 16 k-points): 19 s (bands at 38 k-points) and 26 s (bands at 82 k-points) on 16 vCPUs (AMD EPYC).", "r²SCAN+SOC single point with band energies (64 atoms, 16 k-points, with a search for the band edges over many further k-points): 35 s on 16 vCPUs (AMD EPYC).", "Together these used 29 vCPU-minutes."]}}